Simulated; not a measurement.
{"subject": "A step of wet etching: the Si–Ge bond of SiH₂(GeH₃)–GeH₃, attacked in water by HF with H₃O⁺, with 3 further water molecules", "context": "The cluster is a free molecule that stands for one site of SiGe, with no lattice to hold it. The etchant is met in acidified HF. Clusters and etchants are crossed systematically, so this needn't be a workable etch, and one step's rate isn't a film's etch rate.", "cluster_smiles": "[GeH3][SiH2:1][GeH3:2]", "etchant_smiles": "[FH:3].[OH3+]", "numbered_atoms": "1 is the centre, 2 leaves it, and 3 or an atom like it attacks. Protons on N, O, S and halogens are free to move, so the names are of the starting forms.", "total_charge": 1, "method": {"search": "A learned potential (OrbMol-v2), with a correction for the solvent that we fitted to DFT, searched at random for the complexes, intermediates and saddles, with protons passing directly or by way of the other molecules. It kept only paths on which the named etchant breaks the named bond, though a water may bind the centre too, and which leave the cluster's other bonds whole. So an attack by another of the molecules, on another bond or on a capping group may be faster. Most of that search ran on a quicker network that we taught to copy the potential, which then refined the lowest. All structures are closed shells, so no path by way of radicals, or of the solid's own electrons and holes, was searched.", "structures_and_vibrations": "B3LYP-D4 in PySCF, in a C-PCM continuum of water with SMD's radii (but at least 2 Å for metals), then converged the lowest candidates, followed each saddle downhill to both its ends by relaxations in short steps, and gave the vibrations, by differences of its forces. Its basis is def2-SVP on H to F, and def2-TZVP on heavier atoms without the main groups' f functions, with diffuse functions on N, chalcogens and halogens. Every structure, vibration and energy here is from DFT or beyond. ", "energies": "Final energies are single points by PySCF, in the def2-TZVPD basis with density fitting, in SMD's continuum of water at 25 °C, with SMD18's radii for Br and I and at least 2 Å for each metal. Elements past Kr have def2's scalar-relativistic core potentials, and there is no other relativity, no spin–orbit coupling and no counterpoise correction. The second continuum is C-PCM, with 1.2 times the van der Waals radii (1.32 Å for H, and at least 2.4 Å for metals) and no surface tensions. The values in a vacuum are on the same structures. There most ions with two or more negative charges don't bind their last electrons, which only the basis holds in. CCSD(T) is a composite estimate of its basis limit in a vacuum, with ωB97M-V's solvation energy added: Hartree–Fock in quadruple zeta, MP2's correlation extrapolated from triple and quadruple zeta (both by PySCF), and Psi4's DLPNO-CCSD(T) less its local MP2 in triple zeta, with its normal cut-offs, but for a tight one on pairs and looser ones on triples. The bases are jun-cc-pV(n+d)Z for H, B to F and Al to Cl, cc-pwCVnZ for the d block, and aug-cc-pwCVnZ less its highest diffuse shell for the heavier p block, with core potentials from Cu on. The d block's outer cores and the heavier p block's d shells are correlated, and other cores are frozen. On 14 small reactions of ours, the local approximation was 0.014 eV (0.6% of their mean size) from canonical CCSD(T) on average, and at most 0.04 eV (3%), and bound every complex a little too weakly.", "charges_and_bond_orders": "Charges, Wiberg's bond orders (both in intrinsic atomic orbitals) and frontier levels are ωB97M-V's in SMD. Atoms are numbered by their lines in that point's own structure, and angles are in degrees.", "free_energies": "A free energy adds to each method's energy the zero-point and thermal terms of a rigid rotor and harmonic oscillator, with Grimme's free-rotor entropy for soft modes, at 1 mol/L. Each state is the lowest arrangement that was found for it, with no symmetry number or entropy of conformers, so values are for one bond. Changes of conformer and of hydrogen bonds, the moves of protons away from an intermediate's centre or within the reactants' and products' complexes, and a metal's uptake of water are all taken to be fast.", "barriers_and_rates": "The barrier is the largest rise in free energy along the path, from the separate reactants, their complex, or any intermediate that is reached before that rise's top. B3LYP-D4, with estimated thermal terms, judges which minima off the path are so reached. But where such a minimum seemed deep enough to raise the barrier, and its way in lay within about 30 kJ/mol of that top, ωB97M-V at 25 °C settles it for all methods. Every method's barrier is along the path that is lowest by ωB97M-V, which needn't be its own lowest. Rates are Eyring's, with no tunnelling or recrossing. The continuum is that of pure water at 25 °C at every temperature, which is a rough stand-in for a hot or concentrated bath, and its own entropy is counted in the energy. Bringing molecules together costs a gas's entropy here, so a barrier from the separate reactants probably grows too fast with temperature, by roughly 15 kJ/mol in 100 K, and these rates give no reliable activation energy."}, "known_errors": "These calculations missed their check against measurements, in every method. On 31 measured rates of molecules in water, ωB97M-V's barriers are 13 kJ/mol (17%) off on average, which is over a hundredfold in rate. It orders 49 of 53 clearly different pairs of molecules' rates rightly, but its differences are about as far off as the measured ones are large. Against 19 etch rates of Si, Ge and their compounds, each taken as one site's barrier, it's 27 kJ/mol (30%) off, and orders only 16 of 21 clear pairs rightly, so it doesn't predict selectivities. Its 22 activation energies are 30 kJ/mol (51%) too low on average. No molecule tested an oxidation, fluoride's attack on Si, or any bond of Si or Ge but Si–O, and nothing tested HfO₂, ZrO₂, a low-k film or any III–V compound but AlN. For bonds of Ge, ωB97M-V rightly makes SiGe slower than Si in TMAH, but with a barrier 40 kJ/mol (46%) too high. That of Ge in H₂O₂ is 57 (83%) too high, which wrongly makes it slower than Si there, though it really etches far faster. In our own tests, three new searches in place of the one, with an earlier and less thorough way of following them up, moved 102 barriers by 4 kJ/mol (6%) on average, 13 of them by over 10, and by at most 26. Converging and vibrating the structures again in a triple-zeta basis on every atom moved 21 smaller cases' barriers by 1.2 kJ/mol (1.4%) on average, and by at most 4. The forces leave out the grid's response. Adding it, on a finer grid, moved 34 structures' free energies by 0.3 kJ/mol on average (0.4% of a typical barrier), and by at most 3.", "separate_reactants": {"about": "The zero of every level is the cluster alone at 1 mol/L, and the etchant together with its waters at 1 mol/L, each in the continuum. That leaves out the coming together of HF and H₃O⁺ from a dilute bath, whose free energy is +21 kJ/mol by ωB97M-V at 1 mol/L, from three waters round each.", "cluster": {"centre": "Si2", "centre's_charge": 0.28, "centre's_neighbours": [{"atoms": "Si2–Ge3", "group": "GeH₃, which leaves", "length_ang": 2.39, "bond_order": 1.0, "charge": 0.23}, {"atoms": "Si2–Ge1", "group": "GeH₃", "length_ang": 2.391, "bond_order": 1.0, "charge": 0.23, "angle_from_the_leaving_atom": 111}, {"atoms": "Si2–H7", "group": "H", "length_ang": 1.488, "bond_order": 0.96, "charge": -0.12, "angle_from_the_leaving_atom": 110}, {"atoms": "Si2–H8", "group": "H", "length_ang": 1.488, "bond_order": 0.96, "charge": -0.12, "angle_from_the_leaving_atom": 109}], "highest_filled_eV": -9.557, "lowest_empty_eV": 1.316}, "etchant_with_its_waters": {"molecules": "HF + H₃O⁺ + 3 H₂O", "highest_filled_eV": -12.274, "imaginary_modes_counted_as_real_per_cm": ["30i"]}}, "mechanism": "associative: the centre takes a new group, and the bond breaks afterwards", "lowest_path_found": [{"point": "the reactants' complex", "molecules": "Ge₂SiH₈ + HF + H₃O⁺ + 3 H₂O", "free_energy_at_25_C_kJ_per_mol": {"ωB97M-V": 28.3, "PBE0-D3(BJ)": 24.8, "r²SCAN-D4": 28.3, "LC-ωPBE-D3(BJ)": 25.4, "ωB97M-V in C-PCM": 47.7}, "energy_without_thermal_terms_by_ωB97M-V_kJ_per_mol": -24.2, "centre": "Si2", "centre's_charge": 0.28, "centre's_neighbours": [{"atoms": "Si2–Ge3", "group": "GeH₃, which leaves", "length_ang": 2.389, "bond_order": 1.0, "charge": 0.23}, {"atoms": "Si2–Ge1", "group": "GeH₃", "length_ang": 2.393, "bond_order": 1.0, "charge": 0.23, "angle_from_the_leaving_atom": 111}, {"atoms": "Si2–H12", "group": "H", "length_ang": 1.488, "bond_order": 0.96, "charge": -0.11, "angle_from_the_leaving_atom": 110}, {"atoms": "Si2–H13", "group": "H", "length_ang": 1.485, "bond_order": 0.96, "charge": -0.12, "angle_from_the_leaving_atom": 109}]}, {"point": "held point 1", "what": "No clearly lower saddle was found for this part, in which Si2–F4 forms, while H26 moves from F4 to O7. So B3LYP-D4 held that bond at a series of lengths, and relaxed each structure from its neighbour, starting from an arrangement that the learned potential had searched for. All of that scan lies under a minimum with the bond whole, in another arrangement, so this is that minimum, with the bond held. Any barrier between the two arrangements isn't counted.", "scan's_lengths_ang": [1.95, 1.99, 2.15, 2.3, 2.46], "scan's_B3LYP-D4_energies_above_a_minimum_with_the_bond_whole_kJ_per_mol": [-10.0, -12.9, -24.9, -36.0, -46.5], "free_energy_at_25_C_kJ_per_mol": {"ωB97M-V": 109.7, "PBE0-D3(BJ)": 112.5, "r²SCAN-D4": 112.0, "LC-ωPBE-D3(BJ)": 119.5, "ωB97M-V in C-PCM": 144.9}, "energy_without_thermal_terms_by_ωB97M-V_kJ_per_mol": 40.9, "centre": "Si2", "centre's_charge": 0.57, "centre's_neighbours": [{"atoms": "Si2–Ge3", "group": "GeH₃, which leaves", "length_ang": 2.394, "bond_order": 0.96, "charge": 0.18}, {"atoms": "Si2–Ge1", "group": "GeH₃", "length_ang": 2.514, "bond_order": 0.8, "charge": 0.03, "angle_from_the_leaving_atom": 93}, {"atoms": "Si2–F4", "group": "F", "length_ang": 1.925, "bond_order": 0.27, "charge": -0.66, "hydrogen_bonds_accepted": 1, "angle_from_the_leaving_atom": 90}, {"atoms": "Si2–H12", "group": "H", "length_ang": 1.489, "bond_order": 0.91, "charge": -0.17, "angle_from_the_leaving_atom": 120}, {"atoms": "Si2–H13", "group": "H", "length_ang": 1.486, "bond_order": 0.92, "charge": -0.16, "angle_from_the_leaving_atom": 120}]}, {"point": "intermediate 1", "what": "an adduct", "molecules": "Ge₂SiH₈F⁻ + 2 H₃O⁺ + 2 H₂O", "free_energy_at_25_C_kJ_per_mol": {"ωB97M-V": 109.6, "PBE0-D3(BJ)": 112.4, "r²SCAN-D4": 111.9, "LC-ωPBE-D3(BJ)": 119.4, "ωB97M-V in C-PCM": 144.8}, "energy_without_thermal_terms_by_ωB97M-V_kJ_per_mol": 40.9, "centre": "Si2", "centre's_charge": 0.57, "centre's_neighbours": [{"atoms": "Si2–Ge3", "group": "GeH₃, which leaves", "length_ang": 2.394, "bond_order": 0.96, "charge": 0.18}, {"atoms": "Si2–Ge1", "group": "GeH₃", "length_ang": 2.514, "bond_order": 0.8, "charge": 0.03, "angle_from_the_leaving_atom": 93}, {"atoms": "Si2–F4", "group": "F", "length_ang": 1.925, "bond_order": 0.27, "charge": -0.66, "hydrogen_bonds_accepted": 1, "angle_from_the_leaving_atom": 90}, {"atoms": "Si2–H12", "group": "H", "length_ang": 1.489, "bond_order": 0.91, "charge": -0.17, "angle_from_the_leaving_atom": 120}, {"atoms": "Si2–H13", "group": "H", "length_ang": 1.486, "bond_order": 0.92, "charge": -0.16, "angle_from_the_leaving_atom": 120}]}, {"point": "held point 2", "what": "No lower saddle was found for this part, in which Si2–Ge3 breaks. In its place this is the structure relaxed with Si2–Ge3 held apart, from which DFT falls to the bonded side when it's let go.", "force_left_on_that_bond_eV_per_ang": 0.09, "free_energy_at_25_C_kJ_per_mol": {"ωB97M-V": 128.1, "PBE0-D3(BJ)": 140.5, "r²SCAN-D4": 134.5, "LC-ωPBE-D3(BJ)": 150.0, "ωB97M-V in C-PCM": 157.3}, "energy_without_thermal_terms_by_ωB97M-V_kJ_per_mol": 72.2, "note": "By ωB97M-V, with the thermal terms, it lies under a neighbouring minimum, and so is no barrier from that side.", "centre": "Si2", "centre's_charge": 0.93, "centre's_neighbours": [{"atoms": "Si2–Ge3", "group": "GeH₃, which leaves", "length_ang": 3.907, "bond_order": 0.04, "charge": -0.36}, {"atoms": "Si2–Ge1", "group": "GeH₃", "length_ang": 2.392, "bond_order": 0.97, "charge": 0.19, "angle_from_the_leaving_atom": 80}, {"atoms": "Si2–F4", "group": "F", "length_ang": 1.646, "bond_order": 0.59, "charge": -0.6, "hydrogen_bonds_accepted": 0, "angle_from_the_leaving_atom": 169}, {"atoms": "Si2–H12", "group": "H", "length_ang": 1.477, "bond_order": 0.92, "charge": -0.17, "angle_from_the_leaving_atom": 79}, {"atoms": "Si2–H13", "group": "H", "length_ang": 1.481, "bond_order": 0.92, "charge": -0.15, "angle_from_the_leaving_atom": 64}], "other_imaginary_modes_counted_as_real_per_cm": ["25i"]}, {"point": "intermediate 2", "what": "an intermediate with the bond broken and a new group on the centre", "molecules": "GeSiH₅F + GeH₃⁻ + 2 H₃O⁺ + 2 H₂O", "free_energy_at_25_C_kJ_per_mol": {"ωB97M-V": 128.7, "PBE0-D3(BJ)": 136.7, "r²SCAN-D4": 133.1, "LC-ωPBE-D3(BJ)": 153.3, "ωB97M-V in C-PCM": 161.9}, "energy_without_thermal_terms_by_ωB97M-V_kJ_per_mol": 63.1, "centre": "Si2", "centre's_charge": 0.85, "centre's_neighbours": [{"atoms": "Si2–Ge3", "group": "GeH₃, which leaves", "length_ang": 3.448, "bond_order": 0.08, "charge": -0.27}, {"atoms": "Si2–Ge1", "group": "GeH₃", "length_ang": 2.389, "bond_order": 0.97, "charge": 0.22, "angle_from_the_leaving_atom": 98}, {"atoms": "Si2–F4", "group": "F", "length_ang": 1.689, "bond_order": 0.52, "charge": -0.6, "hydrogen_bonds_accepted": 1, "angle_from_the_leaving_atom": 158}, {"atoms": "Si2–H12", "group": "H", "length_ang": 1.477, "bond_order": 0.92, "charge": -0.16, "angle_from_the_leaving_atom": 70}, {"atoms": "Si2–H13", "group": "H", "length_ang": 1.477, "bond_order": 0.92, "charge": -0.16, "angle_from_the_leaving_atom": 68}]}, {"point": "saddle 1", "what": "Between the two ends of its descents, H21 moves from O5 to O6 and H22 moves from O6 to Ge3.", "unstable_mode_per_cm": "935i", "that_mode_mostly_changes": ["O6–H21", "O5–H21", "Ge3–H22", "O6–H22"], "free_energy_at_25_C_kJ_per_mol": {"ωB97M-V": 119.3, "PBE0-D3(BJ)": 127.3, "r²SCAN-D4": 119.7, "LC-ωPBE-D3(BJ)": 137.0, "ωB97M-V in C-PCM": 145.3}, "energy_without_thermal_terms_by_ωB97M-V_kJ_per_mol": 71.1, "note": "By ωB97M-V, with the thermal terms, it lies under a neighbouring minimum, and so is no barrier from that side.", "centre": "Si2", "centre's_charge": 0.92, "centre's_neighbours": [{"atoms": "Si2–Ge3", "group": "GeH₃, which leaves", "length_ang": 3.686, "bond_order": 0.04, "charge": -0.22}, {"atoms": "Si2–Ge1", "group": "GeH₃", "length_ang": 2.393, "bond_order": 0.97, "charge": 0.19, "angle_from_the_leaving_atom": 79}, {"atoms": "Si2–F4", "group": "F", "length_ang": 1.653, "bond_order": 0.58, "charge": -0.61, "hydrogen_bonds_accepted": 0, "angle_from_the_leaving_atom": 160}, {"atoms": "Si2–H12", "group": "H", "length_ang": 1.481, "bond_order": 0.92, "charge": -0.16, "angle_from_the_leaving_atom": 91}, {"atoms": "Si2–H13", "group": "H", "length_ang": 1.475, "bond_order": 0.92, "charge": -0.16, "angle_from_the_leaving_atom": 58}], "other_changing_bonds": [{"atoms": "Ge3–H22", "length_ang": 2.004, "bond_order": 0.38}, {"atoms": "O5–H21", "length_ang": 1.202, "bond_order": 0.42}, {"atoms": "O6–H21", "length_ang": 1.22, "bond_order": 0.41}, {"atoms": "O6–H22", "length_ang": 1.118, "bond_order": 0.52}]}, {"point": "the products' complex", "molecules": "GeSiH₅F + GeH₄ + H₃O⁺ + 3 H₂O", "free_energy_at_25_C_kJ_per_mol": {"ωB97M-V": -39.4, "PBE0-D3(BJ)": -17.5, "r²SCAN-D4": -21.1, "LC-ωPBE-D3(BJ)": -29.4, "ωB97M-V in C-PCM": -22.9}, "energy_without_thermal_terms_by_ωB97M-V_kJ_per_mol": -90.4, "centre": "Si2", "centre's_charge": 0.92, "centre's_neighbours": [{"atoms": "Si2–Ge3", "group": "GeH₄, which leaves", "length_ang": 3.934, "bond_order": 0, "charge": 0.41}, {"atoms": "Si2–Ge1", "group": "GeH₃", "length_ang": 2.39, "bond_order": 0.98, "charge": 0.2}, {"atoms": "Si2–F4", "group": "F", "length_ang": 1.654, "bond_order": 0.59, "charge": -0.58, "hydrogen_bonds_accepted": 1}, {"atoms": "Si2–H12", "group": "H", "length_ang": 1.477, "bond_order": 0.92, "charge": -0.16}, {"atoms": "Si2–H13", "group": "H", "length_ang": 1.481, "bond_order": 0.93, "charge": -0.15}]}], "barrier": {"at_25_C_kJ_per_mol": {"ωB97M-V": 128.7, "PBE0-D3(BJ)": 140.5, "r²SCAN-D4": 134.5, "LC-ωPBE-D3(BJ)": 153.3, "ωB97M-V in C-PCM": 161.9}, "range_over_the_methods_kJ_per_mol": 33.2, "that_range_as_percent_of_ωB97M-V's_barrier": 26, "by_ωB97M-V_it_runs": "from the separate reactants to intermediate 2", "its_parts_by_ωB97M-V_kJ_per_mol": {"energy_in_a_vacuum": 183.1, "the_continuum": -119.9, "zero_point_energy": 14.3, "thermal_enthalpy": 1.4, "minus_T_times_entropy": 49.9}, "the_same_rise_by_the_structures'_B3LYP-D4_kJ_per_mol": 142.4}, "rates": [{"celsius": 25, "barrier_by_ωB97M-V_kJ_per_mol": 128.7, "log10_of_the_rate_per_second_with_1_mol_per_L_of_etchant_with_its_parts_together": {"ωB97M-V": -9.8, "PBE0-D3(BJ)": -11.8, "r²SCAN-D4": -10.8, "LC-ωPBE-D3(BJ)": -14.1, "ωB97M-V in C-PCM": -15.6}}, {"celsius": 80, "barrier_by_ωB97M-V_kJ_per_mol": 138.5, "log10_of_the_rate_per_second_with_1_mol_per_L_of_etchant_with_its_parts_together": {"ωB97M-V": -7.6, "PBE0-D3(BJ)": -9.3, "r²SCAN-D4": -8.4, "LC-ωPBE-D3(BJ)": -11.2, "ωB97M-V in C-PCM": -12.5}}], "another_path": {"mechanism": "associative: the centre takes a new group, and the bond breaks afterwards", "points": ["the reactants' complex", "held point 1", "intermediate 1", {"point": "saddle 2", "what": "Between the two ends of its descents, Si2–Ge3 breaks and H18 moves from O5 to Ge3.", "unstable_mode_per_cm": "113i", "that_mode_mostly_changes": ["Ge3–H18", "Si2–Ge3"], "free_energy_at_25_C_kJ_per_mol": {"ωB97M-V": 128.7, "PBE0-D3(BJ)": 135.8, "r²SCAN-D4": 135.8, "LC-ωPBE-D3(BJ)": 146.9, "ωB97M-V in C-PCM": 173.6}, "energy_without_thermal_terms_by_ωB97M-V_kJ_per_mol": 58.8, "centre": "Si2", "centre's_charge": 0.77, "centre's_neighbours": [{"atoms": "Si2–Ge3", "group": "GeH₃, which leaves", "length_ang": 2.848, "bond_order": 0.48, "charge": -0.21}, {"atoms": "Si2–Ge1", "group": "GeH₃", "length_ang": 2.391, "bond_order": 0.96, "charge": 0.18, "angle_from_the_leaving_atom": 87}, {"atoms": "Si2–F4", "group": "F", "length_ang": 1.717, "bond_order": 0.44, "charge": -0.66, "hydrogen_bonds_accepted": 0, "angle_from_the_leaving_atom": 173}, {"atoms": "Si2–H12", "group": "H", "length_ang": 1.483, "bond_order": 0.9, "charge": -0.16, "angle_from_the_leaving_atom": 77}, {"atoms": "Si2–H13", "group": "H", "length_ang": 1.478, "bond_order": 0.91, "charge": -0.17, "angle_from_the_leaving_atom": 87}], "other_changing_bonds": [{"atoms": "Ge3–H18", "length_ang": 2.451, "bond_order": 0.06}]}, "the products' complex"], "barrier_at_25_C_kJ_per_mol": {"ωB97M-V": 128.7, "PBE0-D3(BJ)": 135.8, "r²SCAN-D4": 135.8, "LC-ωPBE-D3(BJ)": 146.9, "ωB97M-V in C-PCM": 173.6}}, "net_reaction": {"about": "That bond's reaction with the neutral reagent, between separate molecules in the continuum with no explicit water, each at 1 mol/L but for water, which is pure. Against eight measured equilibria, ωB97M-V's net reactions are 28 kJ/mol (109%) too favourable for the four in which HF replaces a borate's OH, and 6 (47%) off on average for the rest. Against the NBS tables (Wagman et al., J. Phys. Chem. Ref. Data 11, Suppl. 2, 1982), ωB97M-V in SMD hydrates a lone HF 14 kJ/mol (43%) too weakly, and a water 4 kJ/mol (16%) too strongly, which by itself makes the side with HF too high.", "smiles": "F + [GeH3][SiH2][GeH3] >> F[SiH2][GeH3] + [GeH4]", "free_energy_at_25_C_kJ_per_mol": {"ωB97M-V": -91.7, "PBE0-D3(BJ)": -72.5, "r²SCAN-D4": -87.4, "LC-ωPBE-D3(BJ)": -81.4, "CCSD(T)": -86.2, "ωB97M-V in C-PCM": -91.9}, "energy_without_thermal_terms_by_ωB97M-V_kJ_per_mol": -83.6}, "other_saddles_or_held_points": {"about": "These are the structures' own B3LYP-D4 energies, with no thermal terms, above the reactants' complex. None is on the paths above.", "list": [{"between": ["the reactants' complex", "the products' complex"], "is_a_saddle": true, "energy_kJ_per_mol": 98.5, "changing_bonds_ang": ["Si–Ge 2.86", "Si–F 1.74", "Ge–H 2.36", "O–H 1.36", "O–H 1.10"]}, {"between": ["intermediate 2", "a side reaction's product"], "is_a_saddle": true, "energy_kJ_per_mol": 136.4, "changing_bonds_ang": ["Si–F 2.16", "Si–H 1.62", "Ge–H 1.77", "F–H 1.12", "O–H 1.23", "O–H 1.03", "O–H 1.53"]}]}, "starts_in_the_search": 9004, "series": ["Si–GeH₃, with H or GeH₃ on the centre, in which what changes is the number of GeH₃ groups on the centre", "Si(GeH₃)–GeH₃, with H or OH on the centre, in which what changes is the number of OH groups on the centre", "Si(GeH₃)–GeH₃, with H or F on the centre, in which what changes is the number of F groups on the centre", "MH₂ with two M′H₃ groups, one of which leaves, in which what changes is the elements M and M′", "SiH₂(GeH₃)–GeH₃ with each etchant"], "structures_ang": {"the separate cluster": ["Ge -1.961 -0.333 0.190", "Si 0.163 0.576 0.803", "Ge 1.845 -0.081 -0.761", "H -2.370 0.162 -1.212", "H -1.897 -1.874 0.157", "H -3.062 0.081 1.189", "H 0.534 0.108 2.167", "H 0.075 2.062 0.844", "H 1.973 -1.617 -0.805", "H 3.225 0.506 -0.394", "H 1.476 0.410 -2.177"], "the reactants' complex": ["Ge -0.098 0.042 -2.994", "Si 0.971 -1.225 -1.268", "Ge -0.535 -2.803 -0.294", "F 2.027 2.198 1.406", "O -0.961 -0.214 2.469", "O 1.469 0.053 2.645", "O 0.405 2.719 -0.229", "O -1.759 1.214 0.309", "H -0.080 -0.726 -4.332", "H -1.571 0.327 -2.631", "H 0.608 1.400 -3.203", "H 2.145 -1.941 -1.836", "H 1.471 -0.306 -0.214", "H -0.913 -3.900 -1.311", "H -1.833 -2.101 0.156", "H 0.092 -3.485 0.942", "H 1.717 0.898 2.145", "H -1.212 -1.143 2.337", "H -1.288 0.272 1.666", "H -0.409 2.163 -0.077", "H 0.381 -0.095 2.550", "H 1.916 -0.686 2.195", "H 1.289 2.428 0.640", "H 0.722 2.498 -1.121", "H -2.544 1.755 0.498", "H -2.010 0.660 -0.450"], "held point 1": ["Ge 3.031 -2.098 -0.442", "Si 0.561 -1.851 -0.836", "Ge 0.815 0.282 -1.891", "F -1.347 -1.752 -1.071", "O -2.557 -0.187 0.480", "O -2.031 2.197 -0.211", "O -0.929 0.142 2.399", "O 0.033 2.318 1.359", "H 3.439 -3.443 0.251", "H 3.691 -1.029 0.494", "H 3.969 -2.070 -1.695", "H 0.282 -1.932 0.625", "H 0.497 -3.081 -1.667", "H -0.485 0.977 -2.372", "H 1.533 1.277 -0.945", "H 1.730 0.157 -3.135", "H -1.735 2.207 -1.142", "H -3.471 -0.463 0.653", "H -2.336 1.229 0.008", "H -2.138 -0.850 -0.165", "H -1.207 2.360 0.368", "H 0.857 2.193 0.854", "H -0.279 -0.587 2.404", "H -0.454 0.983 2.079", "H 0.171 3.094 1.927", "H -1.640 -0.074 1.672"], "intermediate 1": ["Ge 3.031 -2.098 -0.442", "Si 0.561 -1.851 -0.836", "Ge 0.815 0.282 -1.891", "F -1.347 -1.752 -1.071", "O -2.557 -0.187 0.480", "O -2.031 2.197 -0.211", "O -0.929 0.142 2.399", "O 0.033 2.318 1.359", "H 3.439 -3.443 0.251", "H 3.691 -1.029 0.494", "H 3.969 -2.070 -1.695", "H 0.282 -1.932 0.625", "H 0.497 -3.081 -1.667", "H -0.485 0.977 -2.372", "H 1.533 1.277 -0.945", "H 1.730 0.157 -3.135", "H -1.735 2.207 -1.142", "H -3.471 -0.463 0.653", "H -2.336 1.229 0.008", "H -2.138 -0.850 -0.165", "H -1.207 2.360 0.368", "H 0.857 2.193 0.854", "H -0.279 -0.587 2.404", "H -0.454 0.983 2.079", "H 0.171 3.094 1.927", "H -1.640 -0.074 1.672"], "held point 2": ["Ge 0.688 -2.383 1.436", "Si -0.766 -0.547 1.925", "Ge -2.364 -1.790 -1.417", "F -0.388 -0.042 3.445", "O 0.090 0.313 -1.838", "O -0.402 2.633 -0.956", "O 2.144 0.323 -0.338", "O 1.530 2.580 0.794", "H 0.886 -2.579 -0.074", "H 2.059 -2.113 2.089", "H 0.109 -3.679 2.036", "H -0.568 0.635 1.062", "H -2.199 -0.915 1.976", "H -3.884 -1.343 -1.245", "H -2.602 -2.679 -2.719", "H -2.432 -3.000 -0.383", "H -0.668 -0.362 -1.643", "H 0.256 0.265 -2.796", "H 1.348 0.228 -0.997", "H 2.174 3.307 0.750", "H -1.285 2.669 -0.543", "H -0.276 1.684 -1.375", "H 2.012 1.207 0.150", "H 2.974 0.370 -0.848", "H 1.271 2.503 1.729", "H 0.294 2.712 -0.220"], "intermediate 2": ["Ge -3.739 0.075 -0.800", "Si -1.354 0.032 -0.687", "Ge -1.055 0.074 2.747", "F -0.851 0.020 -2.300", "O 1.999 -0.047 1.557", "O 2.153 -1.803 -0.287", "O 1.907 -0.070 -2.203", "O 2.281 1.664 -0.313", "H -4.324 -1.168 -0.102", "H -4.285 1.333 -0.098", "H -4.226 0.084 -2.267", "H -0.737 -1.223 -0.213", "H -0.687 1.263 -0.216", "H -1.949 -1.039 3.459", "H -1.940 0.045 1.379", "H -1.855 1.318 3.346", "H 2.496 -0.097 -2.975", "H 1.094 -0.011 2.028", "H 2.678 -0.067 2.253", "H 2.085 -1.169 0.530", "H 1.384 -2.403 -0.265", "H 2.064 -1.213 -1.115", "H 0.986 -0.041 -2.539", "H 2.148 1.070 -1.133", "H 1.561 2.323 -0.301", "H 2.166 1.049 0.513"], "saddle 1": ["Ge -1.065 1.721 -0.724", "Si -2.644 0.531 0.625", "Ge 0.204 0.850 2.944", "F -3.723 -0.137 -0.434", "O -0.413 -1.869 -0.703", "O 1.279 -1.262 0.915", "O 0.894 -0.710 -2.772", "O 2.687 -0.247 -1.007", "H -1.299 1.381 -2.213", "H -1.269 3.239 -0.546", "H 0.390 1.381 -0.370", "H -3.473 1.419 1.473", "H -2.129 -0.618 1.394", "H -0.392 0.537 4.379", "H -1.103 1.551 2.345", "H 0.971 2.187 3.313", "H 2.227 -0.613 -0.171", "H 1.653 -2.028 1.386", "H -0.518 -2.832 -0.792", "H -0.030 -1.535 -1.559", "H 0.396 -1.615 0.149", "H 0.924 -0.534 1.686", "H 0.419 0.074 -3.099", "H 1.174 -1.207 -3.559", "H 2.015 -0.373 -1.780", "H 2.824 0.711 -0.878"], "the products' complex": ["Ge -0.941 1.449 2.482", "Si -1.487 -0.406 1.078", "Ge 2.189 -1.635 1.748", "F -2.779 0.059 0.155", "O 0.932 -1.917 -2.242", "O -2.282 0.770 -2.552", "O 1.315 1.843 -0.560", "O 0.280 0.562 -2.542", "H 0.400 1.219 3.197", "H -0.840 2.720 1.615", "H -2.051 1.650 3.530", "H -0.435 -0.765 0.105", "H -1.945 -1.607 1.813", "H 0.792 -1.660 2.395", "H 2.534 -0.193 1.339", "H 3.227 -2.147 2.761", "H 0.510 -0.427 -2.418", "H -2.585 1.665 -2.774", "H 1.196 -2.079 -1.320", "H 0.188 -2.523 -2.397", "H -0.741 0.661 -2.535", "H 2.189 -2.541 0.503", "H 1.616 1.218 0.123", "H 0.670 2.412 -0.107", "H 0.664 1.073 -1.742", "H -2.618 0.598 -1.653"], "saddle 2": ["Ge -1.740 0.726 -1.351", "Si -1.288 -1.575 -0.887", "Ge -2.267 -1.079 1.740", "F -0.851 -2.009 -2.490", "O 0.975 0.049 1.661", "O 2.578 -1.083 -0.057", "O 1.100 2.352 0.461", "O 2.077 0.996 -1.508", "H -1.559 1.672 -0.145", "H -0.856 1.272 -2.504", "H -3.209 0.880 -1.813", "H -2.434 -2.508 -0.770", "H -0.019 -1.989 -0.252", "H -2.620 -2.412 2.517", "H -3.725 -0.497 1.558", "H -1.825 -0.189 2.980", "H 0.232 2.759 0.287", "H 0.059 -0.327 1.566", "H 1.601 -0.484 1.062", "H 0.964 0.994 1.281", "H 3.510 -1.199 0.199", "H 2.276 -1.945 -0.393", "H 1.659 3.045 0.852", "H 1.683 1.616 -0.796", "H 2.304 0.120 -1.032", "H 1.376 0.815 -2.165"]}, "run_times": ["search by a learned potential (OrbMol-v2) plus a model of solvation (26 atoms): 517 s on 32 vCPUs (Intel Xeon).", "convergence of saddles, with the descents to their ends, by B3LYP-D4 in C-PCM water, in PySCF, 11 runs (26 atoms): 191 to 1,706 s each on 8 vCPUs (AMD EPYC, Intel Xeon).", "relaxation of the lowest candidates by B3LYP-D4 in C-PCM water, in PySCF, 5 runs (26 atoms): 256 to 2,083 s each on 8 vCPUs (AMD EPYC, Intel Xeon).", "vibrations by B3LYP-D4 in C-PCM water, in PySCF, 8 runs (26 atoms): 781 to 1,878 s each on 16 vCPUs (AMD EPYC, Intel Xeon).", "def2-TZVPD single points in PySCF, in four functionals in SMD water, and in ωB97M-V also in C-PCM and a vacuum, 17 runs (2 to 26 atoms): 11 to 962 s each on 4 vCPUs (AMD EPYC, Intel Xeon).", "search by a learned potential (OrbMol-v2) plus a model of solvation, 5 runs (11 to 26 atoms): 15 to 741 s each on 16 vCPUs (AMD EPYC, Intel Xeon).", "relaxed scan of a bond by B3LYP-D4 in C-PCM water, in PySCF, 2 runs (26 atoms): 283 to 10,308 s each on 8 vCPUs (AMD EPYC).", "relaxation of the lowest candidates by B3LYP-D4 in C-PCM water, in PySCF, 9 runs (2 to 15 atoms): 12 to 165 s each on 4 vCPUs (AMD EPYC, Intel Xeon).", "vibrations by B3LYP-D4 in C-PCM water, in PySCF, 5 runs (2 to 15 atoms): 7 to 311 s each on 4 vCPUs (AMD EPYC).", "search by a learned potential (OrbMol-v2) plus a model of solvation, 3 runs (2 to 8 atoms): 11 to 27 s each on 4 vCPUs (AMD EPYC)."]}